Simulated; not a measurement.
{"formula": "FeSiO3", "space_group": "C2/c", "property": "relaxed structure and formation energy", "method": {"name": "r²SCAN+U (U = 2.5 eV on Fe)", "program": "dft", "known_error": "On oxides and halides with a U in our tests, it missed measured formation enthalpies by 0.03 eV per atom and volumes by 1% on average. Its competing phases and elements may have used any of our builds. Put on one zero, their energies agreed within 0.13 meV per atom in nine of ten, but about one magnetic run in fifty ended in another state."}, "notes": ["The hull is built from a list of measured and predicted phases of these elements, in the same method. Most of those were relaxed by a learned potential and then loosely by DFT, which in a few left the potential's cell as it was.", "The energies of the metals with a U, and of O₂, F₂ and Cl₂, each have a shift that is fitted to measured formation enthalpies.", "A label such as Fe1 counts that element's sites, in the structure's order.", "The measured crystal that matches it was made under high pressure, and may be only metastable at normal pressure.", "The formation energy is relative to Fe's fitted energy, diamond Si and O₂'s fitted energy.", "Its gap is called direct or indirect in the zone of the magnetic cell, which is twice as large as the crystal's primitive cell and folds its bands.", "In our tests on oxides, the gap in r²SCAN with a U missed measured ones by 0.5 eV on average, and was about as often too wide as too narrow.", "r²SCAN+U can choose the wrong magnetic order, or give one to a crystal that really has none."], "caution": "Some of these results are doubtful; see the notes after them.", "structure": {"cell": {"a": 9.73, "b": 9.161, "c": 5.284, "beta": 108.6}, "sites": [["Fe", "4e", 0, 0.0966, 0.25], ["Fe", "4e", 0, 0.7451, 0.25], ["Si", "8f", 0.1994, 0.4144, 0.2382], ["O", "8f", 0.1246, 0.0865, 0.6598], ["O", "8f", 0.1206, 0.2615, 0.1305], ["O", "8f", 0.145, 0.4714, 0.4846]], "relaxed_in": "r²SCAN+U (U = 2.5 eV on Fe)", "before_relaxation": {"source": "a measured one from the Crystallography Open Database", "space_group": "C2/c", "cell": {"a": 9.928, "b": 9.179, "c": 5.338, "beta": 110.2}, "sites": [["Fe", "4e", 0, 0.0986, 0.25], ["Fe", "4e", 0, 0.7375, 0.25], ["Si", "8f", 0.2038, 0.4148, 0.2292], ["O", "8f", 0.1241, 0.0903, 0.6587], ["O", "8f", 0.1253, 0.2602, 0.1384], ["O", "8f", 0.1411, 0.4866, 0.4555]]}}, "values": {"formation_energy_eV_per_atom": -2.475, "energy_above_hull_meV_per_atom": 3, "band_gap_eV": 2.6, "gap_is_direct": true, "least_direct_gap_eV": 2.6, "density_g_per_cm3": 3.93, "volume_Å3_per_atom": 11.16, "magnetic_order": "antiferromagnetic", "kind_of_order_is_decided_in_this_method": true, "net_moment_μB_per_formula_unit": 0.0, "dimensions_of_bonding": 3, "is_polar": false, "nearest_neighbours_Å": {"Si–O": 1.61, "Fe–O": 1.98}, "neighbours": {"Fe1": "6 O (2 at 2.12, 2 at 2.13 and 2 at 2.21 Å) [FeO₆ octahedron, angles 81 to 98°]", "Fe2": "4 O (2 at 1.98 and 2 at 2.11 Å) [FeO₄, with angles of 86, 89, 93 and 176°]", "Si": "4 O at 1.61 to 1.65 Å [SiO₄ tetrahedron, angles 106 to 116°]", "O1": "1 Si at 1.62 Å and 3 Fe (1 at 2.11, 1 at 2.12 and 1 at 2.21 Å)", "O2": "1 Si at 1.61 Å and 2 Fe at 1.98 and 2.13 Å", "O3": "2 Si at 1.64 and 1.65 Å (138° apart)"}, "shortest_distances_of_other_pairs_Å": {"Fe–Fe": 3.01, "Fe–Si": 3.06, "Si–Si": 3.07}, "lowest_mixture_of_other_formulas": [{"formula": "Fe2SiO4", "space_group": "Pnma", "share_of_atoms": 0.7, "formation_energy_eV_per_atom": -2.203, "structure_is_from": "the Materials Project"}, {"formula": "SiO2", "space_group": "P3_221", "share_of_atoms": 0.3, "formation_energy_eV_per_atom": -3.12, "structure_is_from": "the Materials Project"}], "energy_above_that_mixture_meV_per_atom": 3}, "measured": ["Measured at 1323 K: a = 9.928 Å, b = 9.179 Å, c = 5.338 Å and β = 110.20° (Sueno et al., American Mineralogist 69, 264, 1984; COD 9000917). That crystal was made under high pressure. That crystal was hot, and may have another form when cold. The relaxed one has no thermal expansion. The relaxed volume is 2.2% smaller. In the measured cell, the relaxed fractional coordinates put every atom within 0.21 Å of its measured place.", "Measured on FeSiO3 (orthopyroxene, Pbca): density 4 g/cm³ (298 K).", "Measured on Fe2Si2O6 (ferrosilite, orthorhombic, Pbca): density 3.96 g/cm³.", "Measured on FeSiO3 (orthoferrosilite, Pbca): density 3.9 g/cm³ (specific gravity of mineral).", "Measured on Fe2Si2O6 (ferrosilite, Pbca): formation enthalpy -2388.2 kJ/mol (298 K).", "Measured on FeSiO3 (phase not stated): formation enthalpy -273.5 kcal/mol, or -2.372 eV/atom (291 K).", "Measured on FeSiO3 (phase not stated): formation enthalpy -1155 kJ/mol (298 K).", "Measured on FeSiO3 (Pbca): volume 10.94 Å³/atom (297 K, diffraction).", "Measured on FeSiO3 (Pbca): volume 10.94 Å³/atom (diffraction)."], "notes_on_the_results": {"notes": ["DFT reaches this structure both by itself and after a learned potential has taken the relaxation's first steps. No distortion of lower symmetry was looked for, except any that an order of spins or orbitals brings, so the crystal may be unstable against one.", "Through its 6 O, Fe1 shares edges with 5 Fe, and corners with 6 Si. Through its 4 O, Fe2 shares edges with 3 Fe, and corners with 4 Si. Through its 4 O, Si shares corners with 5 Fe and 2 Si (Si–O–Si 138°).", "Another structure of this formula, one from the Materials Project in space group P2_1/c, lies 3 meV per atom below the crystal, which counts as a tie, and has nearly the same volume.", "Occupations of the d shells' natural orbitals, out of 1 for each spin, with U = 2.5 eV on Fe: Fe1, majority 1.00 × 3, 0.99 × 2 and minority 0.98, 0.09 × 2, 0.03 × 2; Fe2, majority 1.00 × 3, 0.99, 0.98 and minority 0.99, 0.13, 0.05 × 2, 0.04.", "The electrons with a U may settle in several states, and this is the lowest that a search found in this cell."]}, "run_times": {"relaxation_and_ground_state": ["The learned potential PET-OMat, first guess at the structure, which DFT may not use (20 atoms): 9 s on 4 vCPUs (AMD EPYC).", "r²SCAN+U single point, 2 runs (20 atoms, 45 k-points, spin-polarised): 34 to 97 s each on 4 vCPUs (AMD EPYC).", "r²SCAN+U search for the lowest filling of the orbitals, 3 runs (spin-polarised, light settings): from 31 s (40 atoms, 6 k-points) to 68 s (20 atoms, 12 k-points) on 4 vCPUs, summing to 2.5 min.", "r²SCAN+U single point, 17 runs: from 8 s (20 atoms, 45 k-points, light settings) to 35 s (20 atoms, 168 k-points, spin-polarised) on 4 vCPUs, summing to 5.6 min.", "r²SCAN+U single point, 16 runs (40 atoms, spin-polarised, light settings): from 9 s (3×3×3 k-mesh) to 17 s (30 k-points) on 16 vCPUs (AMD EPYC), summing to 3.4 min.", "r²SCAN+U single point (40 atoms, 84 k-points, spin-polarised): 4 s on one H100 GPU.", "r²SCAN+U relaxation, 2 runs (20 atoms, spin-polarised): 39 s (30 k-points, 6 steps) and 58 s (45 k-points, 12 steps) on 4 vCPUs.", "r²SCAN+U single point with band energies (40 atoms, 84 k-points, bands at 67 k-points, spin-polarised): 4.5 min on 16 vCPUs (AMD EPYC 7R43).", "r²SCAN+U single point with band energies (40 atoms, 84 k-points, bands at 11 k-points, spin-polarised): 4 s on one H100 GPU.", "Together these used 2.9 vCPU-hours and 8 s of an H100."]}}